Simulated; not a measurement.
{"step": "cyclo[C(C(C)(CH2))CHCC(C)CHCH]* → CH2C(C)C(CHC)CHCHCC*", "face": "Ru(10-11)", "about": "Part of a network of reactions for the thermal atomic layer deposition of Ru on itself. The slab was cut from the crystal at rev-vdW-DF2's lattice (a = 2.711, c = 4.276 Å), and is 6.5 Å thick, with its lowest 50% of atoms held. In rev-vdW-DF2 its surface energy is 10% above that of the lowest face that was tried, (0001). In rev-vdW-DF2's tests of this slab with Cl, CO and an adatom, a finer k-mesh than the energies' moved an energy of adsorption by up to 0.02 eV (1.0%), a wider cell (where the site was the same) by 0.008 eV (0.4%), and more held layers by 0.09 eV (4.8%), where the percentages are of those energies' mean size.", "method": "Plane-wave PAW DFT in our DFT code. rev-vdW-DF2 made the structures and vibrations, from starts that learned potentials proposed, and r²SCAN+rVV10, optB88-vdW and RPBE are single points on those structures. optB88-vdW is close kin to rev-vdW-DF2, so their agreement shows little, and RPBE has no dispersion, so it binds large fragments too weakly. A star marks what is adsorbed. Each fragment is alone in its cell on a clean face, where a film that grows is crowded and rough. Energies are electronic, with no zero-point energy unless they say so. The slab is Ru96, with its lowest 48 atoms held, in a cell of 1.59 nm² by 22.5 Å, with a dipole correction. Its k-mesh is 2×2 shifted for structures and 2×2 shifted for energies, which are extrapolated from a Gaussian smearing of 0.2 eV. Each energy had a search for lower electronic states. rev-vdW-DF2's also tested for a magnet, and the other methods have spin only where it found one. Wavenumbers are with the slab held still, so by the reduced mass the stretch of a bond to one of its atoms is too low, by up to about half where that atom is much the lighter. Reactants and products are each at their lowest found, and apart, from runs that aren't among those timed here. Atoms count as bonded within 1.22 times the sum of their covalent radii plus 0.1 Å, and hollows of different stacking aren't told apart.", "search": "The learned potential PET-MAD began 18 scans and 40 guesses with the bonds half made, and refined the lowest, which it also tried at 24 other places. Another learned potential climbed from 32 copies of the lowest tops. DFT tried 2 of the lowest paths, and a lower one may exist. Moves between sites and conformers are taken to be faster than the step. One calculator jumped between all these structures, which is the likely cause of any warning on its trajectory's energy.", "known_errors": ["Against 15 barriers of small molecules on Ru, Rh, Ir and NiAl, derived from measurements (three are those of functionals that match molecular beams, one of them RPBE), the mean absolute error was 0.41 eV (46% of the mean size) in rev-vdW-DF2, 0.50 (55%) in r²SCAN+rVV10, 0.35 (39%) in optB88-vdW and 0.16 (18%) in RPBE. On average rev-vdW-DF2 put the 7 from the gas 0.56 eV (77%) too low, the 5 splittings on the surface 0.29 eV (31%) too low and the 3 recombinations 0.28 eV (22%) too high. In rev-vdW-DF2, 29 differences between them of over 0.2 eV (0.87 on average) were 58% off, and 86% had the right sign. So rev-vdW-DF2 missed our pass mark (0.2 eV and 25%, with differences under 50% off and 85% right in sign). RPBE met it. Trends between faces are barely tested. No measured case had a halogen, a precursor or a large ligand, or was on Mo or a silicide.", "A random 162 steps were searched again on PET-MAD alone, about three times as hard and from another seed. In rev-vdW-DF2 its top was over 0.1 eV lower (about 14% of a typical barrier) in 24, and that much higher in 11. Only 10 of the lower ones were converged saddles that lead to the products, and those were at most 0.5 eV lower.", "As a test of the program alone, VASP made r²SCAN+rVV10 single points on the same structures for 1099 steps of smaller fragments without spin. Its barriers differed from our DFT code's by a mean 0.004 eV (0.6% of their mean size), and by at most 0.03."], "outcome": "The top is a saddle that was converged on DFT's forces, with a negative curvature along its mode. DFT relaxations from its two sides gave the structures before and after it. Those could stop at 0.05 eV/Å, so either may be a shelf and no true minimum.", "top_above_the_reactants_eV": {"rev-vdW-DF2": 0.48, "r²SCAN+rVV10": 0.56, "optB88-vdW": 0.53, "RPBE": 0.49, "range": "0.08 eV, 16% of their mean size (0.08 eV without RPBE)"}, "reaction_energy_eV": {"rev-vdW-DF2": -0.21, "r²SCAN+rVV10": -0.24, "optB88-vdW": -0.25, "RPBE": -0.5, "range": "0.29 eV, 97% of their mean size (0.04 eV without RPBE)", "signs": "agree"}, "rates": {"about": "By transition-state theory, at kT/h over the highest in free energy of the top and the two sides, with no tunnelling, diffusion or count of equivalent paths. Where two fragments meet, a constant is per site, and is to be multiplied by both coverages. The adsorbate's atoms vibrate harmonically on a rigid slab, with imaginary modes and those under 50 cm⁻¹ raised to that, which understates the entropy of what is loosely bound.", "°C": [200, 300, 400], "forward": {"rev-vdW-DF2_zero_point_change_to_the_top_eV": -0.09, "rev-vdW-DF2_prefactor_over_the_top_at_300_°C_per_s": "9.2e+12", "log10_rate_constant_per_s": {"rev-vdW-DF2": [8.7, 9.5, 10.1], "r²SCAN+rVV10": [7.9, 8.9, 9.5], "optB88-vdW": [8.1, 9.0, 9.7], "RPBE": [8.6, 9.4, 10.0], "range": [0.8, 0.6, 0.6], "range_without_RPBE": [0.8, 0.6, 0.6]}}, "backward": {"rev-vdW-DF2_zero_point_change_to_the_top_eV": -0.05, "rev-vdW-DF2_prefactor_over_the_top_at_300_°C_per_s": "1.1e+12", "log10_rate_constant_per_s": {"rev-vdW-DF2": [5.2, 6.4, 7.2], "r²SCAN+rVV10": [4.2, 5.5, 6.5], "optB88-vdW": [4.3, 5.6, 6.6], "RPBE": [2.1, 3.8, 5.0], "range": [3.1, 2.6, 2.2], "range_without_RPBE": [1.0, 0.9, 0.7]}}}, "in_rev-vdW-DF2": {"apart": {"cyclo[C(C(C)(CH2))CHCC(C)CHCH]*": "C to 3 Ru (×2); C to 1 Ru (×6); C to 2 Ru (×2)", "CH2C(C)C(CHC)CHCHCC*": "C to 4 Ru (×3); C to 2 Ru (×2); C to 1 Ru (×3)"}, "along_the_path": {"before": {"eV_against_the_top_on_the_structures_mesh": -0.49, "parting_C2–C3_Å": 1.47, "bonded": "C to 4 Ru (×2); C to 1 Ru (×7); C to 2 Ru"}, "top": {"eV_against_the_top_on_the_structures_mesh": 0.0, "parting_C2–C3_Å": 1.89, "bonded": "C to 4 Ru (×2); C to 2 Ru; C to 3 Ru; C to 1 Ru (×6)"}, "after": {"eV_against_the_top_on_the_structures_mesh": -0.55, "parting_C2–C3_Å": 2.58, "bonded": "C to 4 Ru (×2); C to 2 Ru; C to 3 Ru; C to 1 Ru (×6)"}}, "at_the_top": {"bonds_to_the_slab_Å": {"C1–Ru(s)": [1.99, 2.01, 2.38, 2.5], "C2–Ru(s)": [2.16, 2.29], "C3–Ru(s)": [2.03, 2.19, 2.33], "C4–Ru(s)": [2.25], "C6–Ru(s)": [2.21], "C7–Ru(s)": [2.21], "C8–Ru(s)": [2.11, 2.14, 2.18, 2.21], "C9–Ru(s)": [2.18], "C12–Ru(s)": [2.28], "C14–Ru(s)": [2.22]}, "own_bonds_Å": {"C1–C2": 1.4, "C2–C3": 1.89, "C3–C4": 1.45, "C4–C6": 1.5, "C6–C7": 1.45, "C7–C8": 1.48, "C7–C9": 1.47, "C6–C12": 1.49, "C2–C14": 1.44, "C12–C14": 1.44}, "bader_charge_e": -1.92, "bader_charges_e": {"C1": -0.45, "C2": -0.19, "C3": -0.38, "C4": -0.1, "C6": -0.09, "C7": -0.06, "C8": -0.56, "C9": -0.18, "C12": -0.09, "C14": -0.09}, "work_function_eV": {"clean": 5.2, "with_it": 4.72}, "d_band_centre_of_the_bonded_atoms_when_clean_eV": -1.37, "largest_move_of_a_slab_atom_Å": 0.25, "wavenumbers_cm-1": "483i 165 196 226 284 303 331 366 381 420 425 441 454 469 501 512 540 557 570 590 627 664 717 742 780 862 915 936 982 1025 1075 1098 1158 1215 1232 1284 1303 1351 1389 1395 2943 2975 2983 3006 3054", "structure_Å": "C1 0.00 0.00 0.94; C2 1.03 0.76 1.50; C3 2.74 -0.04 1.41; C4 3.67 0.90 1.99; H5 4.38 0.57 2.77; C6 3.36 2.36 1.87; C7 4.37 3.38 1.74; C8 3.85 4.51 0.94; C9 5.80 3.15 2.00; H10 6.35 4.05 2.28; H11 6.01 2.31 2.68; C12 2.01 2.95 2.07; H13 1.98 3.78 2.79; C14 0.89 2.06 2.11; H15 0.07 2.22 2.82; Ru(s) 2.04 0.57 -0.39; Ru(s) 0.26 -1.57 -0.24; Ru(s) -1.81 0.09 0.06; Ru(s) -0.01 2.22 0.09; Ru(s) 4.63 0.20 0.08; Ru(s) 2.88 -1.84 0.17; Ru(s) 3.79 2.66 -0.27; Ru(s) 5.52 4.80 -0.31; Ru(s) 3.50 6.44 0.09; Ru(s) 1.80 4.28 0.23; Ru(s) 6.41 2.29 0.08"}}, "run_times": ["a search for a fragment's poses with the learned potential PET-MAD (111 atoms): 738 s on 16 vCPUs (AMD EPYC).", "a search for a step's saddles with the learned potential PET-MAD (111 atoms): 660 s on 16 vCPUs (AMD EPYC).", "rev-vdW-DF2 search for a saddle and its ends in our DFT code, with the learned potential PET-MAD choosing the steps (111 atoms): 1,191 s on 16 vCPUs (Intel Xeon).", "rev-vdW-DF2 relaxation of a slab in our DFT code (96 atoms): 107 s on 16 vCPUs (Intel Xeon).", "rev-vdW-DF2 single point on a slab in our DFT code, with a search for lower electronic states, 3 runs (96 to 111 atoms): 80 to 923 s each on 16 vCPUs (AMD EPYC, Intel Xeon).", "r²SCAN+rVV10 single point on a slab in our DFT code, with a search for lower electronic states, 2 runs (96 to 111 atoms): 288 to 357 s each on 16 vCPUs (AMD EPYC, Intel Xeon).", "optB88-vdW single point on a slab in our DFT code, with a search for lower electronic states, 2 runs (96 to 111 atoms): 49 to 137 s each on 16 vCPUs (AMD EPYC, Intel Xeon).", "RPBE single point on a slab in our DFT code, with a search for lower electronic states, 2 runs (96 to 111 atoms): 49 to 74 s each on 16 vCPUs (AMD EPYC, Intel Xeon).", "searches for saddles and their ends with a learned potential, and not DFT (111 atoms): 25 s on one shared H100.", "rev-vdW-DF2 force constants of an adsorbate by finite differences in our DFT code, 3 runs (111 atoms): 1,011 to 1,200 s each on 16 vCPUs (AMD EPYC, Intel Xeon)."]}